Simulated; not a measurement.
{"formula": "CaPdZn2Si", "space_group": "Imm2", "property": "orbital make-up of the electronic states", "method": {"name": "r²SCAN, with Löwdin's projections of the states", "program": "our DFT code", "known_error": "In our tests on 61 crystals, our DFT code and VASP agreed within 0.05 eV on a centre and 1 point on a share nine times in ten, but another choice of orbitals often changes a share by 10 to 60% of itself, and typically moves a centre by 0.1 eV, or by 0.3 for an early metal's d and 0.7 for a metal's p."}, "notes": ["Our DFT code projects the states on free atoms' orbitals, made orthogonal by Löwdin's method, and our own script averages over energy, so counts and shares are approximate.", "A shell's centre is the mean energy of the middle 80% of its filled states, over all its element's atoms, and its marks are the means around their 10% and 90% points. Its count includes its share of the bonds, so a formally empty shell has one too.", "In our tests against measurement (in arXiv:1505.05245 and arXiv:2007.11150), r²SCAN put the d states of Zn and Cd 1.6 to 3.2 eV too high.", "Energies are from the Fermi level, and states are counted down to −12 eV, or −17 for Zn 3d and Si 3p. A shell may have gaps between its marks, so its centre is a mean and needn't be a level. Weight in a distant band can pull a mark far out, and the centre too.", "Densities of states are of both spins, and are converged to about 5%, except beside narrow peaks and in dips. Those at the Fermi level are averaged over about 0.1 eV, so beside a steep edge they take in its tail.", "The rest of the states lies in shells that aren't named, such as most elements' outer s, or in no orbital, as between the atoms. Most metals' empty p shells aren't projected on, so their neighbours' counts and shares take in part of that weight.", "The empty d shell of Ca is projected on for the shares, and not for the counts.", "The d shell of Ca is wide enough to take in part of the neighbours' states, so its weight at the Fermi level can be too high."], "structure": {"cell": {"a": 4.16, "b": 4.18, "c": 10.331}, "sites": [["Ca", "2a", 0, 0, 0], ["Pd", "2b", 0, 0.5, 0.2627], ["Zn", "2a", 0, 0, 0.6149], ["Zn", "2b", 0, 0.5, 0.753], ["Si", "2a", 0, 0, 0.38]], "relaxed_in": "r²SCAN", "starting_structure": "a calculated one from the Alexandria database"}, "values": {"filled_shells": {"Pd 4d": {"electrons_per_atom": 9.5, "centre_eV": -3.46, "lower_mark_eV": -5.0, "upper_mark_eV": -1.8}, "Zn 3d": {"electrons_per_atom": 10.0, "centre_eV": -7.52, "lower_mark_eV": -7.9, "upper_mark_eV": -7.0}, "Si 3p": {"electrons_per_atom": 3.8, "centre_eV": -2.95, "lower_mark_eV": -6.2, "upper_mark_eV": -0.5}}, "states_at_the_fermi_level_per_eV_per_atom": 0.46, "mean_states_per_eV_per_atom_in_ranges_from_the_fermi_level": {"−1.5 to 0 eV": 0.48, "−0.3 to 0 eV": 0.44, "0 to 0.3 eV": 0.43, "0 to 1.5 eV": 0.34}, "shares_at_the_fermi_level_percent": {"Si 3p": 26, "Ca 3d": 25, "Pd 4d": 12, "Zn 3d": 1, "the rest": 36}, "states_at_the_fermi_level_per_eV_per_atom_of_its_element": {"Ca 3d": 0.56, "Pd 4d": 0.27, "Zn 3d": 0.014, "Si 3p": 0.6}}, "ground_state": {"method": "r²SCAN", "program": "our DFT code", "energy_above_hull_meV_per_atom": 60, "magnetic_order": "none"}, "notes_on_the_results": {"notes": ["Within 1.5 eV of the Fermi level the density of states, per eV and atom and averaged over about 0.1 eV, is highest (0.68) at −1.35 eV. It stays above half of that from −1.73 to +0.58 eV, which reaches beyond those 1.5 eV. Within 1.5 eV of the Fermi level it is lowest (0.26) at the upper end of that range."]}, "run_times": {"this_property": ["Our DFT code, r²SCAN single point with density of states, 2 runs (5 atoms, 9×9×9 k-mesh, 17×17×17 k-mesh for the density of states): 22 to 23 s each on 16 vCPUs (AMD EPYC).", "Of these, the runs added for the analysis of the shells (methods run: r²SCAN) used 5.9 vCPU-minutes.", "Of these, the runs added for the analysis of the Fermi level (methods run: r²SCAN) used 6.1 vCPU-minutes.", "A calculation may also rest on runs that weren't added for it."]}}